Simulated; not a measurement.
{"formula": "Ca5AuZn2", "space_group": "I4/mcm", "property": "surface energy and work function", "of": {"face": "(1 0 1)", "terminations": ["Ca, with Ca at 0.18 Å and Zn at 0.78 Å beneath it as cut", "Ca, with Zn at 0.60 Å beneath it as cut"]}, "method": {"name": "r²SCAN on a slab", "program": "dft", "known_error": "In our r²SCAN tests, work functions were 0.2 eV too low on average and up to 0.7 (37 faces of 16 crystals), and five elements' mean surface energies within 21% of measurement; compounds' are untested."}, "notes": ["The surface stress is rough: in our test on one face of a metal, it went from 0.8 to 1.9 N/m with the mesh and the thickness.", "The cut parts a slightly buckled plane of atoms, and a face that ends in the whole plane can have very different values.", "The cut breaks 24.0 Ca–Ca (3.56 to 4.16 Å), 9.0 Ca–Zn (3.04 to 3.28 Å), 7.5 Ca–Au (3.21 to 3.99 Å) and 1.5 Zn–Zn (2.43 Å) bonds per nm², for the two new faces together.", "The slab's two sides differ, so its energy and stress are their means, and any pair of numbers is in the order of the terminations.", "The slab is bare and stoichiometric. A learned potential (PET-OMat) chose its cut and starting positions, from which r²SCAN relaxed it, with its middle held. A reconstruction may have been missed, and no other thickness was tried.", "The values leave out spin–orbit coupling."], "caution": "Some of these results are doubtful; see the notes after them.", "values": {"mean_surface_energy_J_per_m2": 0.7, "work_function_eV": [2.7, 2.85], "mean_tensile_surface_stress_averaged_over_directions_N_per_m": 0.8, "outer_atoms_move_out_from_slab_middle_A": [{"Ca": -0.04}, {"Ca": -0.17}]}, "structure": {"cell": {"a": 7.557, "c": 15.951}, "sites": [["Ca", "4c", 0, 0, 0], ["Ca", "16l", 0.1761, 0.6761, 0.1499], ["Au", "4a", 0, 0, 0.25], ["Zn", "8h", 0.3863, 0.8863, 0]], "relaxed_in": "r²SCAN", "starting_structure": "a calculated one from the Alexandria database", "slab": {"atoms": 32, "thickness_A": 13.7, "surface_cell": {"a": 7.56, "b": 9.6, "gamma": 113.2}}}, "ground_state": {"method": "r²SCAN", "program": "dft", "energy_above_hull_meV_per_atom": 14, "magnetic_order": "none"}, "notes_on_the_results": {"notes": ["Relaxing forms new Ca–Au bonds of 2.89 Å in place of severed ones.", "It moves Ca atoms by up to 2.9 Å, so the values are of a face that has rearranged, and may no longer end as it was cut.", "Another cut of this face gives 0.69 J/m²."]}, "run_times": {"this_property": ["The learned potential PET-OMat, first guess at the structure, which DFT may not use (16 atoms): 7 s on 4 vCPUs (AMD EPYC).", "The learned potential PET-OMat, screening and relaxations of candidate slabs, 3 runs (at most 112 atoms): from 66 s (1 face) to 4.9 min (13 faces) on 16 vCPUs (AMD EPYC), summing to 7.4 min.", "r²SCAN relaxation in a fixed cell, 7 runs (cell with vacuum): from 33 s (32 atoms, 16 k-points, 4 steps) to 8.5 min (64 atoms, 12 k-points, 8 steps) on 16 vCPUs, summing to 19 min.", "r²SCAN single point, 11 runs: from 33 s (32 atoms, 36 k-points, cell with vacuum) to 3.2 min (16 atoms, 480 k-points) on 16 vCPUs, summing to 17 min.", "Together these used 11 vCPU-hours.", "These runs were for 7 cuts of its faces together."]}}